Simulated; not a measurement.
{"title": "Selective deposition: a molecule's loss from a full layer of SiMe₂(nBu)(NMe₂) [butyl(dimethylamino)dimethylsilane] on bare W(110), by heat", "notation": "A star marks what is bound to the surface. Where an atom or a bond is called the face's, it may be the layer's.", "scope": "Only a few sorts of loss were searched, and “the by-product” is whatever leaves the layer. The molecule's going back as it came isn't among them. What a scission leaves on the metal wasn't followed further.", "series": [{"series": "Selective deposition: a molecule's loss from a layer of SiMe₂(nBu)(NMe₂) [butyl(dimethylamino)dimethylsilane] on each surface, by heat", "what_changes": "the surface"}, {"series": "Selective deposition: a molecule's loss from a layer of each inhibitor on bare W(110), by heat", "what_changes": "the inhibitor"}], "method": {"slab": "The slab was cut from the bulk crystal, with 4 atomic layers. The lowest 2 are held at the bulk's places. Its pattern was then repeated in a wider cell. It carries a layer of SiC₈H₂₀N from SiMe₂(nBu)(NMe₂), held by C–W and N–W bonds (SiMe₂(nBu)(NMe₂) → SiC₈H₂₀N* + ½ H₂), with 3 in the cell, or 2.0 per nm². Learned potentials proposed that packing, and it's full by our own criterion. For each sort of loss up to three molecules were tried, from the half that the potential finds better held (or the nearest pairs, for a disulfide), and the easiest is given. A weaker one may go sooner, and the last ones later. For this record DFT relaxed all but the 42 held atoms of the slab's 174 (W₈₄Si₃C₂₄H₆₀N₃), in a periodic cell of 12.94 by 12.94 Å at 118° (1.48 nm²) that is 30 Å high.", "dft": "Plane-wave PAW DFT, with a cutoff of 510 eV (around which the plane waves fade out), a 2×2 mesh of k-points shifted from Γ by 0.5 and 0.5 of a step, Gaussian smearing of 0.2 eV and a dipole correction. Structures were converged on r²SCAN+rVV10's own forces, to 0.03 eV/Å unless a doubt says otherwise, by our optimiser, in which a learned potential only chooses the next point. Each energy is then a single point with a search for lower electronic states, magnetic ones included. The values in optB88-vdW, rev-vdW-DF2 and RPBE are such single points on r²SCAN+rVV10's structures, and not those methods' own minima or saddles. RPBE has no dispersion term, so can put a state that dispersion binds, as it does a large adsorbed molecule, far too high.", "search_for_reactions": "The sorts of reaction were chosen by rule, from the molecule's groups and the face's sites. Each was searched with the potential PET-MAD (PET-MAD-S 1.6, learned from r²SCAN without spin), with D3(BJ) added, from many conformers at a few sites of each kind, by climbing from half-made bonds and by driving them. DFT followed the likeliest paths of the likeliest sorts, going by their tops and by how firmly their products are held. A product is its own path's, and a lower one may lie at another site. A saddle has a negative curvature in DFT, and was followed down on both sides. No barrier was searched for between the layer and a path's own start. A lower path, or another reaction altogether, may exist.", "warnings": "The optimiser's points go through the program's interface for dynamics, which can warn of a trajectory's energy whenever the search jumps to an unrelated structure. A real change of electronic state at a given structure shows against its single point, and is then listed as a doubt.", "states": "All of these are r²SCAN+rVV10's, unless a key names another method. An atom's number is its place in the cell, and a bonded neighbour is any atom within about 1.3 times the sum of the covalent radii, which at a saddle can be a mere contact. Energies count from the surface before the step, with any arriving gas far away. An imaginary wavenumber is from DFT's curvature along a direction that the optimiser's model gave, so its size is a lower limit. The dipole is the whole cell's, and is positive where its positive end is on top. Lists of vibrations hold the other atoms still, and so can give a smaller imaginary one. Positions are those of the molecule and the atoms that hold it, with the vacuum along +z."}, "known_errors": ["This method's transition states missed our check against measurements: r²SCAN+rVV10 put 18 of 19, mostly of small molecules on silicon and metals, lower against the gas than experiments do, and was off by 0.38 eV on average (76% of their mean size, or 3.7 decades in a rate at 250 °C), and rev-vdW-DF2 by 0.30 eV (59%). A second check judged r²SCAN+rVV10's mean errors by pass marks that we fixed beforehand. Its measurements are mostly of small molecules, and its desorptions mostly of weakly bound ones, near 200 K. The 55 free-energy barriers to desorption from metals were 22% off, mostly too high, which passes, but is no better than guessing one value for all (rev-vdW-DF2 was 30% off, mostly too low, and misses). Without Au and Ag r²SCAN+rVV10's error is 32%, which would miss. The 31 on bare oxides and graphite were 18% off, which passes (rev-vdW-DF2 was 29% off, and misses). The 20 prefactors of desorption were 1.5 decades off, mostly too high, which only just passes, but is no better than guessing one value for all. The 16 free-energy barriers to a first reaction on metals were 26% off, mostly too low, which misses (rev-vdW-DF2 was 26% off, mostly too low, and misses). The 14 free-energy barriers to a layer's decomposition on metals were 51% off, mostly too high, which misses, and is no better than guessing one value for all (rev-vdW-DF2 was 50% off, and misses). The worst was four times too high, in a perfect layer that left its fragments no free site, and 3 more layers gave no value. The 10 chances that a precursor reacts at a collision were 4.2 decades off, too high in 8, which misses, and is no better than guessing one value for all (rev-vdW-DF2 was 4.0 decades off, too high in 8, and misses). About half of those references are our estimates from the dose that saturates a face, whereas the calculation is for its best site. The 12 chances that H₂ or CH₄ reacts at a collision with a metal were 1.6 decades off, too high in 12, which passes (rev-vdW-DF2 was 1.0 decades off, too high in 10, and passes). The 43 full layers' densities were 27% off, which misses. On metals the outcome was right for 42 of 43 molecules that react on heating, and 18 of 27 that leave whole, which misses. Another 5 of its slowest cases hadn't ended. No rate was checked for a precursor of Mo, Ru or Hf, on a native oxide, or for any precursor on a layer.", "Outside the rates, energies are electronic ones, extrapolated to no smearing, with no zero-point, thermal or entropy terms and no spin–orbit coupling. They hold for this slab and coverage, and the slab's size wasn't varied for this case.", "The layer is one small, perfect patch, and its neighbours' rearranging adds noise to every energy. A molecule beside a gap, a step or an earlier loss may go much sooner. One that has made further bonds to the face or to its neighbours, which this layer leaves out, may go much later.", "These are calculated steps on ideal slabs, and no forecast of whether or where a film grows, even where the methods agree. A rule that we built on such steps called 22 of 50 published cases of selective deposition rightly (44%), where always saying “no selectivity” gets 25."], "doubts": ["Only the scission of one of each molecule's Si–C bonds was searched. Its other bonds may part far sooner.", "Some of these results are doubtful; see the notes after them."], "reactions": [{"sort": "Si–C scission", "equation": "C₈H₂₀NSi* → CH₂* + C₇H₁₈NSi*", "reacting_bonds": {"where_the_path's_search_began": "with the Si brought to a W atom bonded to one C and ten W, for the first molecule that was tried", "bonds_to_break": ["Si115–C120"], "pairs_that_the_search_drew_together": ["Si115–W83"], "bonds_free_to_break_or_stay": ["N137–W66"]}, "outcome": "One saddle was found on the path.", "values": [{"quantity": "energy of the highest saddle, from the surface before it", "eV": {"optB88-vdW": 0.23, "rev-vdW-DF2": 0.15, "RPBE": 0.25}}, {"quantity": "reaction energy with all the products on the surface, from the surface before it", "eV": {"optB88-vdW": -0.72, "rev-vdW-DF2": -0.82, "RPBE": -0.83}}], "states": [{"state": "the path's start", "is": "a minimum", "energy_eV": 0.0, "lengths_Å": {"Si115–C120": 1.89, "Si115–W83": 3.22, "N137–W66": 2.42}}, {"state": "the saddle", "is": "a saddle", "lengths_Å": {"Si115–C120": 2.11, "Si115–W83": 2.79, "N137–W66": 2.33}, "imaginary_wavenumber_per_cm": 127, "bonded_neighbours_Å": {"W66": "N137 2.33, 10 W at 2.72 to 3.23", "W83": "C120 2.17, 10 W at 2.67 to 3.22, Si115 2.79", "Si115": "N137 1.85, C126 1.91, C116 1.92, C120 2.11, W83 2.79", "C120": "H122 1.10, H121 1.16, Si115 2.11, W83 2.17, W78 2.35, W79 2.41", "N137": "C138 1.48, C136 1.48, Si115 1.85, W66 2.33"}, "bader_charges_e": {"W66": 0.24, "W83": 0.18, "Si115": 2.49, "C120": -1.12, "N137": -1.44}, "work_function_eV": 2.95, "dipole_e_Å": 1.72}, {"state": "the path's end", "is": "a minimum", "lengths_Å": {"Si115–C120": 4.26, "Si115–W83": 2.85, "N137–W66": 2.32}, "bonded_neighbours_Å": {"W66": "N137 2.32, 10 W at 2.71 to 3.23", "W83": "10 W at 2.71 to 3.19, Si115 2.85", "Si115": "N137 1.84, C116 1.90, C126 1.91, W67 2.52, W83 2.85", "C120": "H122 1.09, H121 1.17, W78 2.20, W79 2.21, W74 2.22", "N137": "C136 1.47, C138 1.47, Si115 1.84, W66 2.32"}, "bader_charges_e": {"W66": 0.23, "W83": 0.1, "Si115": 1.88, "C120": -0.9, "N137": -1.46}, "work_function_eV": 2.94, "dipole_e_Å": 1.73, "other_bonds_since_the_reactants": "W67–Si115, W74–C120, W74–H121 and W79–C120 formed, and W78–H121 and W83–C120 parted"}], "vibrations_at_its_top": {"method": "r²SCAN+rVV10, harmonic, with imaginary wavenumbers written as negative", "moving_atoms": "C2H6SiW", "zero_point_energy_less_the_reactants_eV": -0.03, "wavenumbers_per_cm": [3113, 3079, 2999, 2922, 2806, 2357, 1456, 1449, 1428, 1255, 1138, 1034, 856, 785, 760, 704, 619, 614, 532, 447, 435, 327, 321, 279, 243, 223, 150, 147, 142, -111]}, "positions_Å": {"the saddle": "W66 -0.59 8.19 12.76; W78 -3.13 7.07 12.61; W79 -5.79 8.75 12.66; W83 -3.26 9.86 12.68; Si115 -2.32 9.32 15.25; C116 -3.07 8.70 16.90; C120 -3.99 8.53 14.24; H121 -3.68 7.46 14.52; H122 -4.85 8.66 14.93; C126 -1.66 10.97 15.97; C136 0.28 8.66 15.79; N137 -0.91 8.15 15.07; C138 -1.14 6.80 15.63", "the path's end": "W66 -0.59 8.18 12.81; W67 -0.78 10.92 12.65; W74 -5.62 5.95 12.63; W78 -3.08 7.11 12.66; W79 -5.83 8.75 12.66; W83 -3.28 9.88 12.71; Si115 -1.46 9.98 14.89; C116 -3.25 9.97 15.51; C120 -4.75 7.41 14.05; H121 -5.19 6.40 14.43; H122 -4.64 7.88 15.03; C126 -0.60 11.06 16.21; C136 0.52 8.27 15.81; N137 -0.78 8.28 15.12; C138 -1.61 7.26 15.79"}}], "rates": {"about": "Rates are by transition-state theory, from each named method's energies on r²SCAN+rVV10's structures, with a value for each temperature. The spread is the range of the methods' logarithms. rev-vdW-DF2 and optB88-vdW are close kin, so their agreement shows little. Gases are ideal, with their translation, rigid rotation, symmetry number and spin. Calculated vibrations are r²SCAN+rVV10's harmonic ones, of the whole molecule and of the surface's light atoms that it engages. A small imaginary one counts as real, and any under 50 cm⁻¹ is raised to that. Estimated vibrations come from a rule of ours, which turns a gas's rigid motions into soft vibrations and is fitted to calculated ones, so their prefactors are only typical ones. On 919 calculated states, most of them outside that fit, it misses the free energy's thermal part by 12% on average (about 13-fold in a rate at 280 °C), and by far more with bulky ligands, so it's shifted to match a like calculated state where there is one. “At once” marks a constant over kT/h, about 10¹³ s⁻¹, where this theory fails and no spread is given. A reaction's rate is how fast an unreacted site is converted for good, if that were its only reaction. A product can fall back until its by-product leaves, or until a further step uses it up, which is assumed to take a second. Only the time that a site spends unreacted is counted, so a rate can exceed that step's. Tunnelling, other conformers and a weakly bound molecule's free gliding are left out, so the spread isn't the whole error. These are single steps on an ideal face, and not rates of growth.", "celsius": [150, 250, 350, 450], "reactions": [{"equation": "C₈H₂₀NSi* → CH₂* + C₇H₁₈NSi*", "note": "By r²SCAN+rVV10 at 250 °C its product mostly falls back, so its rate rests on the assumed further step, and would be higher if that is quicker, as when its parts move apart on the metal or one of them desorbs.", "vibrations": "calculated and estimated", "over_its_transition_state": {"log10_prefactor_per_second_at_250_C": 12.8, "arrhenius_activation_energy_eV_at_250_C": {"r²SCAN+rVV10": 0.13, "optB88-vdW": 0.22}, "log10_rate_constant_per_second": {"rev-vdW-DF2": [11.1], "optB88-vdW": [10.1, 10.6, 11.0]}}, "log10_reverse_rate_constant_per_second": {"rev-vdW-DF2": [1.5, 3.8, 5.3, 6.5], "optB88-vdW": [1.6, 3.8, 5.4, 6.5]}, "log10_rate_of_first_reaching_its_product_per_site_per_second": {"rev-vdW-DF2": [11.1, 11.4, 11.6], "optB88-vdW": [10.1, 10.6, 11.0]}, "log10_rate_per_site_per_second": {"rev-vdW-DF2": [9.7, 7.7, 6.3, 5.4], "optB88-vdW": [8.6, 6.8, 5.6, 4.7]}}]}, "notes_on_the_results": {"doubts": ["In C₈H₂₀NSi* → CH₂* + C₇H₁₈NSi* nothing was followed to the gas. Its products lie where the path ended, which may be far above their lowest places. So the molecule may decompose nearly as fast as it crosses that top."]}, "run_times": ["r²SCAN+rVV10 relaxation, with the learned potential PET-MAD choosing the steps, 2 runs (174 atoms): 482 to 692 s each on 16 vCPUs (Intel Xeon).", "r²SCAN+rVV10 single point, with a search for lower electronic states, 5 runs (174 atoms): 1,116 to 5,096 s each on 16 vCPUs (AMD EPYC, Intel Xeon).", "search for the step's paths with the learned potential PET-MAD and D3(BJ) (174 atoms): 1,337 s on 32 vCPUs (AMD EPYC).", "r²SCAN+rVV10 search for saddles and their ends in the DFT code, with the learned potential PET-MAD choosing the steps (174 atoms): 9,721 s on 16 vCPUs (Intel Xeon).", "rev-vdW-DF2 single point, with a search for lower electronic states (174 atoms): 754 s on 16 vCPUs (AMD EPYC).", "optB88-vdW single point, with a search for lower electronic states (174 atoms): 750 s on 16 vCPUs (AMD EPYC).", "RPBE single point, with a search for lower electronic states (174 atoms): 551 s on 16 vCPUs (AMD EPYC).", "rev-vdW-DF2 single points on 2 structures in the DFT code, with a search for lower electronic states (174 atoms): 1,288 s on 16 vCPUs (Intel Xeon).", "optB88-vdW single points on 2 structures in the DFT code, with a search for lower electronic states (174 atoms): 2,078 s on 16 vCPUs (Intel Xeon).", "RPBE single points on 2 structures in the DFT code, with a search for lower electronic states (174 atoms): 1,156 s on 16 vCPUs (Intel Xeon).", "r²SCAN+rVV10 force constants by finite differences in the DFT code, 4 runs (174 atoms): 332 to 5,008 s each on 16 vCPUs (AMD EPYC, Intel Xeon)."]}